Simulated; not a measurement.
{"formula": "Nb3AuC", "space_group": "Cmcm", "property": "relaxed structure and formation energy", "method": {"name": "r²SCAN", "program": "our DFT code", "known_error": "On alloys and other crystals with few anions or none in our tests, it missed measured formation enthalpies by 0.05 eV per atom and volumes by 1.5% on average. Its competing phases and elements may have used any of our builds. Put on one zero, their energies agreed within 0.13 meV per atom in nine of ten, but about one magnetic run in fifty ended in another state."}, "notes": ["A learned potential took the relaxation's first steps, and DFT finished it. No distortion of lower symmetry was looked for, except any that an order of spins or orbitals brings, so the crystal may be unstable against one.", "The values with spin–orbit coupling rest on a further run, with no atom moved. All the others leave it out. In our tests on six compounds, our DFT code and VASP differed by 0.01 eV per atom on average in the coupling's effect on the formation energy.", "The hull is built from a list of measured and predicted phases of these elements, in the same method. Most of those were relaxed by a learned potential and then loosely by DFT, which in a few left the potential's cell as it was.", "In our tests the cohesive energies of 22 transition metals missed by 0.4 eV per atom on average, and a compound carries its elements' errors in proportion.", "The states at the Fermi level are averaged over about 0.1 eV.", "A label such as Nb1 counts that element's sites, in the structure's order.", "The formation energy is relative to bcc Nb, fcc Au and graphite.", "Our list of phases has no other structure of this formula, so none was compared."], "structure": {"cell": {"a": 3.192, "b": 11.169, "c": 8.75}, "sites": [["Nb", "4c", 0, 0.0332, 0.25], ["Nb", "8f", 0, 0.3737, 0.0412], ["Au", "4c", 0, 0.7443, 0.25], ["C", "4a", 0, 0, 0]], "relaxed_in": "r²SCAN", "before_relaxation": {"source": "a calculated one from the Alexandria database", "space_group": "Cmcm", "cell": {"a": 3.183, "b": 11.293, "c": 8.854}, "sites": [["Nb", "4c", 0, 0.0306, 0.25], ["Nb", "8f", 0, 0.3735, 0.038], ["Au", "4c", 0, 0.7451, 0.25], ["C", "4a", 0, 0, 0]]}}, "values": {"formation_energy_eV_per_atom": -0.395, "energy_above_hull_meV_per_atom": 33, "cohesive_energy_eV_per_atom": 6.46, "band_gap_eV": 0.0, "states_at_fermi_level_per_eV_per_atom": 0.69, "unenhanced_sommerfeld_coefficient_mJ_per_K2_per_mol_of_atoms": 1.63, "density_g_per_cm3": 10.38, "volume_Å3_per_atom": 15.6, "magnetic_order": "none", "formation_energy_with_spin_orbit_eV_per_atom": -0.417, "band_gap_with_spin_orbit_eV": 0.0, "states_at_fermi_level_with_spin_orbit_per_eV_per_atom": 0.68, "dimensions_of_bonding": 3, "is_polar": false, "nearest_neighbours_Å": {"Nb–C": 2.16, "Nb–Au": 2.82}, "neighbours": {"Nb1": "2 C at 2.22 Å (161° apart), 3 Au (2 at 2.85 and 1 at 3.23 Å) and 10 Nb (4 at 3.01, 4 at 3.18 and 2 at 3.19 Å)", "Nb2": "2 C at 2.16 Å (95° apart), 3 Au (2 at 2.82 and 1 at 2.87 Å) and 9 Nb at 2.91 to 3.27 Å", "Au": "9 Nb (8 at 2.82 to 2.87 and 1 at 3.23 Å) and 2 Au at 3.19 Å", "C": "6 Nb (4 at 2.16 and 2 at 2.22 Å) [CNb₆ octahedron, angles 85 to 95°]"}, "lowest_mixture_of_other_formulas": [{"formula": "Nb2C", "space_group": "Pnma", "share_of_atoms": 0.6, "formation_energy_eV_per_atom": -0.591, "structure_is_from": "the Materials Project"}, {"formula": "Nb3Au2", "space_group": "I4/mmm", "share_of_atoms": 0.25, "formation_energy_eV_per_atom": -0.193, "structure_is_from": "the Materials Project"}, {"formula": "NbAu2", "space_group": "P6/mmm", "share_of_atoms": 0.15, "formation_energy_eV_per_atom": -0.168, "structure_is_from": "the Materials Project"}], "energy_above_that_mixture_meV_per_atom": 33}, "notes_on_the_results": {"notes": ["No lower state came from starting with parallel or opposed spins."]}, "run_times": {"relaxation_and_ground_state": ["The learned potential PET-MAD, first guess at the structure, which DFT may not use (10 atoms): 12 s on 4 vCPUs (AMD EPYC).", "Our DFT code, r²SCAN single point, 9 runs (10 atoms): from 11 s (192 k-points, light settings) to 33 s (192 k-points, spin-polarised, light settings) on 4 vCPUs (AMD EPYC), summing to 3.1 min.", "Our DFT code, r²SCAN single point, 3 runs (spin-polarised, light settings): from 10 s (10 atoms, 192 k-points) to 26 s (20 atoms, 96 k-points) on 16 vCPUs (AMD EPYC), summing to 49 s.", "Our DFT code, r²SCAN relaxation (10 atoms, 288 k-points, 8 steps): 13 s on 16 vCPUs (AMD EPYC).", "Our DFT code, r²SCAN single point with band energies (10 atoms, 288 k-points, bands at 274 k-points): 10 s on 16 vCPUs (AMD EPYC).", "Our DFT code, r²SCAN single point with density of states (10 atoms, 108 k-points, 864-point k-mesh for the density of states): 12 s on 16 vCPUs (AMD EPYC).", "Our DFT code, r²SCAN+SOC single point with density of states (10 atoms, 108 k-points, 864-point k-mesh for the density of states): 28 s on 16 vCPUs (AMD EPYC).", "Together these used 43 vCPU-minutes."]}}